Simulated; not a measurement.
{"series": "Ni in the voids of amorphous Ta–N", "what_changes": "the share of N", "about": "These values are gathered from the members' own records, and the series may have further members that aren't given here. A pair of members is compared in the methods that have both. The methods disagree on it if two put it in opposite orders, each by more than any stated margin, and it's otherwise too close to tell if one is within that margin. Signs are counted likewise. A percentage is null where the mean size is within the margin. Agreement between methods doesn't show that they're right.", "quantities": [{"quantity": "the mean solution energy of an extra atom that was put into a void, against its element, in eV", "methods_and_checks": ["Plane-wave PAW DFT, on paths that a learned potential proposed, in cells of 100 to 120 atoms that learned potentials quenched. The other methods are single points on them, and PBEsol's and RPBE's are scaled to their own volumes. This missed its check. It rests on three loose measurements of Cu's activation energy, with a mark of 25% on average. The last probably includes the energy of solution, and our mean top over the element is 58% under it. We found no value that we could use for amorphous Ta–N, Ta–Si–N, Ti–Si–N, W–N or a carbide. In 32 scored cases in metallic glasses the same barrier was on average 53% off, and too low in all. So these single hops' barriers and rates shouldn't be taken for those of long-range diffusion. No solution energy was checked. Sites differ, so in nitrides and carbides a case's mean solution energy has a standard error of about 0.24 eV (34% of its typical size), and its mean barrier one of 0.23 eV (18%). In other hosts those are 0.16 eV (26%) and 0.18 eV (16%)."]}, {"quantity": "the mean barrier of the lowest single hop that was found from where it came to rest, in eV", "methods_and_checks": ["Plane-wave PAW DFT, on paths that a learned potential proposed, in cells of 100 to 120 atoms that learned potentials quenched. The other methods are single points on them, and PBEsol's and RPBE's are scaled to their own volumes. This missed its check. It rests on three loose measurements of Cu's activation energy, with a mark of 25% on average. The last probably includes the energy of solution, and our mean top over the element is 58% under it. We found no value that we could use for amorphous Ta–N, Ta–Si–N, Ti–Si–N, W–N or a carbide. In 32 scored cases in metallic glasses the same barrier was on average 53% off, and too low in all. So these single hops' barriers and rates shouldn't be taken for those of long-range diffusion. No solution energy was checked. Sites differ, so in nitrides and carbides a case's mean solution energy has a standard error of about 0.24 eV (34% of its typical size), and its mean barrier one of 0.23 eV (18%). In other hosts those are 0.16 eV (26%) and 0.18 eV (16%)."], "members": [{"member": "amorphous Ta₄N"}, {"member": "amorphous Ta₂N"}, {"member": "amorphous TaN"}, {"member": "amorphous Ta₄N₅"}]}, {"quantity": "the mean energy at that hop's top, against the guest's element, in eV", "methods_and_checks": ["Plane-wave PAW DFT, on paths that a learned potential proposed, in cells of 100 to 120 atoms that learned potentials quenched. The other methods are single points on them, and PBEsol's and RPBE's are scaled to their own volumes. This missed its check. It rests on three loose measurements of Cu's activation energy, with a mark of 25% on average. The last probably includes the energy of solution, and our mean top over the element is 58% under it. We found no value that we could use for amorphous Ta–N, Ta–Si–N, Ti–Si–N, W–N or a carbide. In 32 scored cases in metallic glasses the same barrier was on average 53% off, and too low in all. So these single hops' barriers and rates shouldn't be taken for those of long-range diffusion. No solution energy was checked. Sites differ, so in nitrides and carbides a case's mean solution energy has a standard error of about 0.24 eV (34% of its typical size), and its mean barrier one of 0.23 eV (18%). In other hosts those are 0.16 eV (26%) and 0.18 eV (16%)."], "members": [{"member": "amorphous Ta₄N"}, {"member": "amorphous Ta₂N"}, {"member": "amorphous TaN"}, {"member": "amorphous Ta₄N₅"}]}]}